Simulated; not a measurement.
{"formula": "AuSnS2", "space_group": "R-3m", "property": "electric field gradients and quadrupole couplings", "method": {"name": "r²SCAN+rVV10", "program": "dft", "known_error": "These runs use's own PAW data, which differ from the ground state's."}, "notes": ["The gradients are for atoms at rest. Vzz is the tensor's principal value of largest size. A coupling is the size of eQVzz/h, for the isotope's tabulated quadrupole moment Q (Stone, IAEA, INDC(NDS)-0833, 2021).", "Spin–orbit coupling is left out, which can move the gradients at and beside Au and Sn. In our tests it moved some heavy elements' by next to nothing, and Bi's in Bi₂Se₃ by over half."], "caution": "Some of these results are doubtful; see the notes after them.", "structure": {"cell": {"a": 3.994, "c": 22.044}, "sites": [["Au", "3a", 0, 0, 0], ["Sn", "3b", 0, 0, 0.5], ["S", "6c", 0, 0, 0.1023]], "relaxed_in": "r²SCAN+rVV10", "starting_structure": "a calculated one from the Alexandria database"}, "values": {"sites": {"Au": {"Vzz_1e21_V_per_m2": -47.3, "asymmetry": 0.0, "Vzz_axis": "along c (towards a neighbouring S)", "isotope": "197Au", "quadrupole_coupling_size_MHz": 626, "highest_NQR_line_MHz": 313}, "Sn": {"Vzz_1e21_V_per_m2": 2.11, "asymmetry": 0.0}, "S": {"Vzz_1e21_V_per_m2": 2.32, "asymmetry": 0.0, "isotope": "33S", "quadrupole_coupling_size_MHz": 3.9, "highest_NQR_line_MHz": 1.95}}}, "ground_state": {"method": "r²SCAN+rVV10", "program": "dft", "energy_above_hull_meV_per_atom": 174, "magnetic_order": "none"}, "notes_on_the_results": {"notes": ["By Löwdin's projections in the DFT code, Au's d orbitals hold 9.65 electrons, and dxy + dx²−y² − (dxz + dyz)/2 − dz² is +0.28, with z along the axis of Vzz. These counts move charge from anions to cations, so they compare only between sites with like neighbours, and to about 0.03 electron. A positive imbalance makes Vzz more positive, but uneven p orbitals, which aren't counted, often outweigh it.", "The gradient at Au is less sure than the known error says. Those of linear gold(I) were 11 to 38% too small, and those of square-planar gold(III) up to 1.9 mm/s off, most of all where the measured one is near zero.", "At Sn and S, a coarser mesh of k-points may change the gradient by up to a quarter, or by 0.04 × 10²¹ V/m² where it is small."]}, "run_times": {"this_property": ["r²SCAN+rVV10 single point with electric field gradients (4 atoms, 10,800 k-points): 76 s on 4 vCPUs (Intel Xeon).", "r²SCAN+rVV10 single point with electric field gradients on a coarser k-mesh as a check (4 atoms, 4,624 k-points): 67 s on 4 vCPUs (Intel Xeon).", "r²SCAN+rVV10 single point (4 atoms, 2,646 k-points): 45 s on 4 vCPUs (Intel Xeon).", "Together these used 13 vCPU-minutes."]}}